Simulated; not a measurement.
{"formula": "LaGaO3", "space_group": "R-3c", "property": "point defect", "of": {"defect": "F on O's site"}, "method": {"name": "HSE06 supercell at one k-point, with the atoms held where r²SCAN left them after a search in PBEsol, and corrected for its size", "program": "VASP 6.6.1, with our DFT code for the band gap and the permittivities, and pydefect 0.10.1 for the correction", "known_error": "Twenty donors' levels were 0.13 eV from measured ones on average, but the eight deeper than 0.1 eV were 0.3 off and the worst 1.2."}, "notes": ["Charges from +1 to −1 were calculated, in a supercell of 60 atoms whose images lie 9.5 Å apart. There, at one mean-value k-point, away from Γ, VASP relaxed nine defect structures with PBEsol, and then, with r²SCAN, the best at each charge that the defect held. A relaxation stops, often at its first step in the second functional, once it is predicted to gain under 4 meV more in the first or 8 meV in the second, and that gain is counted. One that runs out of steps may have up to 50 meV left. The size correction (after Kumagai and Oba) uses a static permittivity of 25 to 42 by axis.", "Only the nearest neighbours are listed, so longer bonds may be left out.", "The remaining notes are on the crystal's structure and ground state.", "The gap in r²SCAN is typically 20 to 30% too narrow, by our tests."], "caution": "Some of these results are doubtful; see the notes after them.", "values": {"host_band_gap_eV": 5.47, "stable_charges": [1, -1], "transition_levels": [{"charges": "+1/-1", "above_valence_band_eV": 5.24, "below_conduction_band_eV": 0.23}]}, "structure": {"cell": {"a": 5.531, "c": 13.351}, "sites": [["La", "6a", 0, 0, 0.25], ["Ga", "6b", 0, 0, 0], ["O", "18e", 0.4389, 0, 0.25]], "relaxed_in": "r²SCAN", "starting_structure": "a calculated one from the Materials Project"}, "ground_state": {"method": "r²SCAN", "program": "our DFT code", "energy_above_hull_meV_per_atom": 0, "magnetic_order": "none"}, "notes_on_the_results": {"notes": ["VASP then ran HSE06 on three of the defect's structures and on the perfect cell, with the atoms held. Those are the states that were stable in r²SCAN or might become so, and the hybrid hasn't tested any other charge. The valence-band top is the perfect cell's highest level, moved by r²SCAN's step from its k-point to the true top, and the gap of 5.5 eV is HSE06's by our DFT code.", "As the Fermi level rises through the gap, the defect's charge goes from +1 to −1. (+1/−1) lies 5.24 eV above the valence-band top and 0.23 eV below the conduction-band bottom. It takes more than one electron at once (negative U), and there the charge 0 lies 0.22 eV higher by a hydrogen-like estimate.", "Counting from the valence-band top, the study from r²SCAN's energies, in the same gap, has (+1/−1) at 5.27 eV.", "At a charge of +1, it has 2 Ga at 2.11 Å and 3 La at 2.52 to 2.83 Å, where O had 2 Ga at 1.98 Å and 3 La at 2.43 to 2.76 Å. At a charge of −1, it has 1 Ga at 1.93 Å and 2 La at 2.32 to 2.39 Å, where O had 2 Ga at 1.98 Å and 3 La at 2.43 to 2.76 Å (of which 1 La is now 3.65 Å away and 1 Ga is now 2.48 Å away), and lies 0.9 Å off the site.", "Much of the conduction-band bottom lies on La, whose 4f levels r²SCAN misplaces, so the defect's levels are less sure than usual.", "HSE06 often makes so wide a gap too narrow, by a few tenths of an eV or, in the widest, by over 2 eV, so levels may lie further from one edge or both than is given, and one just inside the true gap may be missed.", "Another form of this crystal is 1 meV per atom lower, so this one may be unstable to a distortion that this supercell can't hold."]}, "run_times": {"this_property": ["Our DFT code, r²SCAN single point (10 atoms, 80 k-points): 5 s on 4 vCPUs (AMD EPYC).", "Our DFT code, HSE06 single point with band energies (10 atoms, 50 k-points, bands at 1 k-point): 29 s on 16 vCPUs (AMD EPYC).", "Our DFT code, r²SCAN single point with band energies (10 atoms, 243 k-points, bands at 4 k-points): 6 s on 4 vCPUs (AMD EPYC).", "Our DFT code, r²SCAN DFPT Γ-point phonons, permittivity and Born charges with their ground state (10 atoms, 80 k-points, further k-points of its own for the field's response): 20 s on 16 vCPUs (AMD EPYC).", "pydefect, finite-size charge corrections, 14 runs: 2 to 3 s each on 4 vCPUs, summing to 31 s.", "Its runs, timed or not, include those on the perfect crystal, and the semilocal search for the defect's structures."]}}